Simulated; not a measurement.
{"reaction": "[VOF₃(HF)(H₂O)] + e⁻ ⇌ [VF₄(OH)(H₂O)]⁻", "what": "Reduction of V(V) with 4 × fluoride, at a net charge of 0, to V(IV), with no proton", "ligand": {"name": "fluoride", "as_a_neutral_molecule": "HF", "SMILES_without_its_movable_protons,_and_with_its_donors_numbered": "[F-:1]"}, "about": "An equilibrium in water at 25 °C and infinite dilution, of the sort that decides what wet etches, cleans and polishes dissolve and keep in solution. A complex here has one central atom, and is given in its lowest form found, with whatever number of bound waters that has. Ions and ligands are crossed to fill series, so many of these species would really precipitate, polymerise or react further, or form too slowly to be seen, and none of that is considered.", "series": ["Reduction of M(V) with 4 × fluoride, at a net charge of 0, to M(IV), with no proton", "Reduction of V(V) with 4 × L, at a net charge of 0, to V(IV), with no proton", "Reduction of V(V) with n × fluoride, at a net charge of 0, to V(IV), with no proton", "Reduction of V(V) with 4 × fluoride, at a net charge of q, to V(IV), with no proton"], "method": {"solvent": "There are two models of the water, both inside a continuum. The fuller one gives each solute 12 explicit outer waters, beyond any that are bound to its centre. The other has no outer waters. The continuum has no hydrogen bonds, and hydrates small or highly charged ions too weakly, so without outer waters a reaction that neutralises charge is often too favourable by many powers of ten.", "structures": "The learned potential OrbMol-v2, with a cheap continuum and corrections from DFT, searched the number of bound waters, the donors, the protons' places, the shape and the conformation. The lowest forms were then relaxed in B3LYP-D4 by PySCF, in C-PCM water with SMD's radii, with def2-SVP on H to F, def2-TZVP on heavier atoms (less the main groups' f functions), and diffuse functions on N, chalcogens and halogens. They were ranked by their free energy in ωB97M-V, the main method, less 8 kJ/mol for each bound water, which is our estimate of its gain from outer waters. The lowest was given outer waters, as were any close second and any likely form with one or two more bound waters, which may last only among outer ones. The lowest of those was then taken, by that method and the potential's vibrations, or by DFT's own where those were in doubt. It's used in every method. The model with no outer waters uses the form from which that cluster was begun, which needn't be its own lowest. Except under its clusters, a species is described below as it is with no outer waters.", "outer_waters": "The learned potential searched about 250 arrangements of the outer waters on that form, and B3LYP-D4 relaxed the whole of the likeliest cluster in which the solute keeps its protons and ligands. Its vibrations are from one-sided differences of DFT's forces, less the potential's estimate of their anharmonic error. A solute X has the chemical potential of X(H₂O)₁₂, less that of (H₂O)₁₂ at a twelfth of the liquid's concentration. One minimum so stands for the liquid's many arrangements. Bound waters may come off as it relaxes, which leaves more than 12 outer ones, and those further ones are subtracted at water's own chemical potential. The solute's conformation isn't searched again among the waters, so it may keep an inner hydrogen bond that they would really open. A free ligand, or an ion with only water's ligands, usually has the mean of two or three independent searches. Any CCSD(T) value with outer waters is ωB97M-V's, plus what CCSD(T) changes in the reaction without them, in which each proton is for this counted as H₃O⁺ less H₂O. There is none if a species has another form among the waters.", "free_energies": "All methods share the terms for nuclear motion: a rigid rotor with B3LYP-D4's unscaled harmonic vibrations, from differences of its forces, with Grimme's free-rotor entropy for modes under about 100 cm⁻¹. Small imaginary wavenumbers, which waters' nearly free turns often give, count as real. The terms include the spin's multiplicity and the symmetry number, which for a complex and its clusters is that of its donors on the nearest ideal polyhedron, halved if it's chiral and its ligand isn't. A linear complex has the whole molecule's, if that is larger. Other forms, conformers and orbital degeneracy aren't counted. Solutes are at 1 mol/L, and water is the pure liquid.", "stand_ins": "So it searched again, with a closed-shell element standing in for the centre, for the outer waters of [VOF₃(HF)(H₂O)], and for the forms and outer waters of [VF₄(OH)(H₂O)]⁻. DFT relaxed both results with the real element, and the second was taken if it was clearly lower or a new form.", "energies": "Final energies are single points by PySCF, in the def2-TZVPD basis with density fitting, in SMD's continuum of water at 25 °C, with SMD18's radii for Br and I and at least 2 Å for each metal. Elements past Kr have def2's scalar-relativistic core potentials, and there is no other relativity, no spin–orbit coupling and no counterpoise correction. The second continuum is C-PCM, with 1.2 times the van der Waals radii (1.32 Å for H, and at least 2.4 Å for metals) and no surface tensions. The values in a vacuum are on the same structures. There most ions with two or more negative charges don't bind their last electrons, which only the basis holds in. Open shells are unrestricted. Several fillings of the centre's open shell were tried where its levels lie close.", "water": "With outer waters, a water molecule's chemical potential is the step from (H₂O)₁₂ to (H₂O)₁₃, by the means of about 16 searches of each. Without them, it's that of one molecule in the continuum, at 55.34 mol/L.", "protons": "With outer waters, the proton's chemical potential is calculated, as the step from (H₂O)₁₂ to H⁺(H₂O)₁₂. Without them it isn't calculated: its hydration free energy is −1112.5 kJ/mol, which Tissandier and colleagues derived from measurements (as given by Kelly, Cramer and Truhlar, J. Phys. Chem. B 111, 408).", "electrons": "The electron is at the standard hydrogen electrode, with H₂ gas at 1 bar calculated in the same method.", "properties": "Charges, spins and Wiberg's bond orders are of ωB97M-V's orbitals in SMD, in intrinsic atomic orbitals that are built on the free atoms' Hartree–Fock orbitals. The frontier levels are that calculation's too, where the lowest empty one is often a diffuse state, and the dipole is about the centre of mass.", "tests": "Of 464 species that were searched again with twice the starts, 13 came out over 14 kJ/mol lower with outer waters, which is 2.5 powers of ten in a constant, and 13 as much higher. The largest fall was 25 kJ/mol. Of 925 searches of outer waters on ions that had several, 1 ended over 25 kJ/mol above their middle one, or the lower of two. Such a stray is left out, but wouldn't be noticed in a complex with a ligand, which nearly always has only one. In 189 reactions with no outer waters, ωB97M-V/def2-QZVPPD was 2.9 kJ/mol from the main method on average (4.2% of their free energies' mean size). In 189 reactions with no outer waters, ωB97M-V by Psi4 was 0.9 kJ/mol from the main method on average (1.3% of their free energies' mean size).", "runs": "The runs below include those on rival forms, whose warnings needn't apply to the forms that are used."}, "no_value_with_outer_waters": "No cluster of [VOF₃(HF)(H₂O)] lasted in DFT: in 4 attempts, a hydroxide or hydronium ion split off; in 1 attempt, a ligand came off the centre.", "results": [{"model": "with no outer waters", "equation": "[VOF₃(HF)(H₂O)] + e⁻ ⇌ [VF₄(OH)(H₂O)]⁻", "known_error": "Against 76 potentials that were measured, or follow from measured constants, ωB97M-V's values with no outer waters were 0.47 V off on average (83% of their mean size), with a mean error of +0.43. The other methods' average misses were: PBE0-D3(BJ) 0.36, r²SCAN-D4 0.27, LC-ωPBE-D3(BJ) 0.44, CCSD(T) 0.29 (on 12). Between like-charged cases that differ only in the ion or the ligand, the 104 changes were off by 29% of their measured mean size, and 99% of the 83 of 0.2 V or more had the right sign. Within one oxidation state, the 46 changes were off by 18% of their measured mean size, and 100% of the 35 of 0.2 V or more had the right sign. The check of ωB97M-V, whose marks were 0.3 V, 50% and 85%, was missed. For the 5 with this case's charges, the mean error was +0.32, with a standard deviation of 0.23. Too few have this ion or this ligand to give an error for those.", "standard potential against the hydrogen electrode, in V": {"ωB97M-V": 1.42, "PBE0-D3(BJ)": 1.15, "r²SCAN-D4": 0.7, "LC-ωPBE-D3(BJ)": 1.21}, "agreement": "The 4 methods agree in sign, and span 0.72, or 51% of ωB97M-V's value. They share the structures and the model of the water, whose errors aren't in that spread.", "in_another_continuum": {"ωB97M-V in C-PCM": 1.44}}], "free_energy's_parts_kJ_per_mol, with H₂ as the reductant": {"ωB97M-V energy in a vacuum": 1202.3, "ωB97M-V SMD solvation": -216.5, "the protons' cited hydration": -1112.5, "B3LYP-D4 nuclear motion, with spin and symmetry": -10.2, "total with no outer waters": -136.9}, "species": [{"species": "[VOF₃(HF)(H₂O)]", "spin": "singlet", "coordination_number": 6, "shape": "distorted octahedral", "opposite_each_other": ["F and H₂O", "HF and O"], "bonds_to_the_centre": [{"donor": "F", "B3LYP-D4_lengths_Å": [1.766, 1.778, 1.781], "ωB97M-V_bond_orders": [0.76, 0.72, 0.71]}, {"donor": "HF", "B3LYP-D4_lengths_Å": [2.688], "ωB97M-V_bond_orders": [0.05]}, {"donor": "O", "B3LYP-D4_lengths_Å": [1.557], "ωB97M-V_bond_orders": [2.14]}, {"donor": "H₂O", "B3LYP-D4_lengths_Å": [2.092], "ωB97M-V_bond_orders": [0.31]}], "ωB97M-V_charges_e": {"V": 1.62, "F, on average": -0.49, "HF": 0.03, "H₂O": 0.2, "O": -0.37}, "most_positive_proton": {"on": "F", "ωB97M-V_charge_e": 0.513, "B3LYP-D4_bond_length_Å": 0.938}, "ωB97M-V_levels_eV": {"highest filled": -12.785, "lowest empty": -1.556}, "ωB97M-V_dipole_D": 7.9, "ωB97M-V_SMD_solvation_energy_kJ_per_mol": -75.3, "B3LYP-D4_zero_point_energy_kJ_per_mol": 120.5, "symmetry_number": 1, "searched": {"relaxations by the learned potential": 352, "constitutions ranked by DFT": 15, "forms that DFT began to relax": 8}, "B3LYP-D4_harmonic_wavenumbers_cm⁻¹": "85 92 99 106 126 162 226 245 263 286 312 321 347 350 444 601 648 657 714 1098 1564 3722 3799 3883", "B3LYP-D4_atoms_Å": "V 0.000 0.000 0.000; F 1.251 1.211 -0.360; F -0.518 2.101 1.595; F -1.151 -0.646 1.196; F -1.253 0.847 -0.912; O 1.311 -0.370 1.588; O 0.365 -1.220 -0.897; H -1.289 1.998 2.120; H 0.912 -0.593 2.447; H 2.004 0.292 1.755"}, {"species": "[VF₄(OH)(H₂O)]⁻", "spin": "doublet", "spins_tried": ["doublet"], "ωB97M-V_⟨S²⟩": 0.755, "coordination_number": 6, "shape": "octahedral", "opposite_each_other": ["F and F", "F and F", "H₂O and OH"], "bonds_to_the_centre": [{"donor": "F", "B3LYP-D4_lengths_Å": [1.81, 1.811, 1.867, 1.872], "ωB97M-V_bond_orders": [0.68, 0.68, 0.57, 0.55]}, {"donor": "OH", "B3LYP-D4_lengths_Å": [1.816], "ωB97M-V_bond_orders": [0.93]}, {"donor": "H₂O", "B3LYP-D4_lengths_Å": [2.252], "ωB97M-V_bond_orders": [0.2]}], "ωB97M-V_charges_e": {"V": 1.66, "F, on average": -0.6, "H₂O": 0.12, "OH": -0.39}, "ωB97M-V_spin_on_the_centre": 0.98, "most_positive_proton": {"on": "O", "ωB97M-V_charge_e": 0.429, "B3LYP-D4_bond_length_Å": 0.971}, "ωB97M-V_levels_eV": {"highest filled": -9.982, "lowest empty": -0.461}, "ωB97M-V_dipole_D": 6.16, "ωB97M-V_SMD_solvation_energy_kJ_per_mol": -291.9, "B3LYP-D4_zero_point_energy_kJ_per_mol": 121.3, "symmetry_number": 4, "searched": {"relaxations by the learned potential": 352, "constitutions ranked by DFT": 10, "forms that DFT began to relax": 18}, "other_forms": [{"form": "[VF₄(OH)]⁻", "spin": "doublet", "shape": "trigonal bipyramidal", "donors": {"F": 4, "OH": 1}, "free_energy_above_it_with_no_outer_waters_kJ_per_mol": {"ωB97M-V": 2.1, "PBE0-D3(BJ)": -4.4, "r²SCAN-D4": 3.5, "LC-ωPBE-D3(BJ)": -4.6}}], "B3LYP-D4_harmonic_wavenumbers_cm⁻¹": "131 134 146 168 214 237 248 256 269 274 285 422 432 458 518 552 563 605 659 811 1572 3741 3754 3830", "B3LYP-D4_atoms_Å": "V 0.000 0.000 0.000; F -0.888 0.881 -1.393; F 0.357 -1.385 -1.111; F 0.864 -0.895 1.393; F -0.910 1.001 1.202; O -1.809 -1.295 0.347; O 1.475 1.028 -0.254; H 1.349 1.663 -0.981; H -2.625 -0.791 0.499; H -2.005 -1.888 -0.396", "its_clusters_with_outer_waters": [{"hydrogen_bonds_given_to_the_outer_waters": 3, "hydrogen_bonds_taken_from_them": 6, "ωB97M-V_charge_on_them_e": -0.06, "B3LYP-D4_bonds_to_the_centre_Å": {"F": [1.789, 1.863, 1.871, 1.912], "OH": [1.805], "H₂O": [2.144]}, "ωB97M-V_chemical_potential_less_that_with_no_outer_waters_kJ_per_mol": -8.2}], "the_first_cluster's_B3LYP-D4_atoms_Å": "V 0.000 0.000 0.000; F -0.680 1.597 -0.676; F -0.311 -0.850 -1.543; F 0.608 -1.644 0.763; F -0.035 0.683 1.742; O -2.024 -0.539 0.456; O 1.706 0.528 -0.265; H 1.839 1.485 -0.514; H -2.572 0.203 0.818; H -2.156 -1.268 1.123; O 0.003 3.250 2.687; H -0.348 3.134 3.602; H 0.073 2.334 2.346; O 4.266 2.443 2.824; H 5.179 2.634 2.560; H 4.053 1.567 2.405; O -2.005 3.501 0.776; H -1.551 2.907 0.142; H -1.347 3.585 1.504; O 2.423 4.173 1.712; H 3.104 3.589 2.127; H 1.577 3.913 2.144; O -2.497 -2.280 2.467; H -1.741 -2.910 2.428; H -2.252 -1.595 3.122; O 3.620 0.069 1.685; H 2.975 0.224 0.954; H 3.110 -0.474 2.326; O 1.876 -1.526 3.199; H 1.328 -1.562 2.388; H 1.349 -1.013 3.830; O 2.190 3.143 -0.794; H 2.297 3.551 0.108; H 3.050 3.255 -1.225; O -0.361 -3.927 1.876; H 0.048 -3.169 1.407; H 0.263 -4.145 2.584; O -1.187 2.592 5.101; H -0.579 2.383 5.827; H -1.458 1.715 4.734; O -3.457 1.416 1.718; H -4.408 1.513 1.563; H -3.033 2.261 1.408; O -1.889 0.268 3.736; H -2.597 0.661 3.179; H -1.121 0.301 3.130"}], "run_times": ["a search by a learned potential (OrbMol-v2, with a cheap continuum), with single points by B3LYP-D4 in C-PCM water in PySCF, 2 runs (3 to 13 atoms): 18 to 147 s each on 8 vCPUs (AMD EPYC, Intel Xeon).", "relaxation of the likeliest forms by B3LYP-D4 in C-PCM water, in PySCF, 3 runs (10 to 13 atoms): 223 to 445 s each on 8 vCPUs (AMD EPYC, Intel Xeon).", "a search by a learned potential (OrbMol-v2, with a cheap continuum), with single points and forces by B3LYP-D4 in C-PCM water in PySCF, 2 runs (10 to 13 atoms): 194 to 214 s each on 8 vCPUs (AMD EPYC).", "relaxation of the likeliest forms by B3LYP-D4 in C-PCM water, in PySCF (3 atoms): 17 s on 4 vCPUs (AMD EPYC).", "vibrations by B3LYP-D4 in C-PCM water, in PySCF, 4 runs (2 to 10 atoms): 5 to 270 s each on 4 vCPUs (AMD EPYC).", "def2-TZVPD single points in PySCF, in four functionals in SMD water, and in ωB97M-V also in C-PCM and a vacuum, 7 runs (2 to 10 atoms): 5 to 419 s each on 4 vCPUs (AMD EPYC).", "a search for forms with more bound waters by a learned potential (OrbMol-v2, with a cheap continuum), with single points by B3LYP-D4 in C-PCM water in PySCF (13 atoms): 34 s on 8 vCPUs (AMD EPYC).", "a search of outer waters by a learned potential (OrbMol-v2, with a cheap continuum), 2 runs (46 atoms): 680 to 795 s each on 32 vCPUs (AMD EPYC).", "relaxation with outer waters by B3LYP-D4 in C-PCM water, in PySCF, 4 runs (46 atoms): 878 to 1,706 s each on 16 vCPUs (AMD EPYC, Intel Xeon).", "a search of outer waters by a learned potential (OrbMol-v2, with a cheap continuum), with a closed-shell stand-in for the centre, 2 runs (46 atoms): 891 to 1,072 s each on 32 vCPUs (AMD EPYC, Intel Xeon).", "a search by a learned potential (OrbMol-v2, with a cheap continuum and a closed-shell stand-in for the centre), with single points and forces by B3LYP-D4 in C-PCM water in PySCF (10 atoms): 121 s on 8 vCPUs (Intel Xeon).", "vibrations by B3LYP-D4 in C-PCM water, in PySCF (10 atoms): 99 s on 16 vCPUs (AMD EPYC).", "vibrations with outer waters by B3LYP-D4 in C-PCM water, in PySCF, 2 runs (46 atoms): 1,772 to 2,309 s each on 32 vCPUs (AMD EPYC).", "def2-TZVPD single points in PySCF, in three functionals in SMD water (46 atoms): 1,334 s on 16 vCPUs (AMD EPYC).", "relaxation by B3LYP-D4 in C-PCM water, in PySCF (2 atoms): 17 s on 4 vCPUs (AMD EPYC)."]}